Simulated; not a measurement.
{"material": "rutile TiO₂ with 1 Zr for Ti in 8 formula units, as a (001) film at 0% biaxial strain", "wanted": "its permittivity, soft modes and gap, as a capacitor's dielectric", "series": ["rutile TiO₂ with 1 Zr for Ti in 8 formula units, as a (hkl) film at 0% biaxial strain: the film's plane changes", "rutile TiO₂ with 1 Zr for Ti in 8 formula units, as a (001) film under biaxial strain: the strain changes", "rutile TiO₂ with 1 M for Ti in 8 formula units, as a (001) film at 0% biaxial strain: M changes"], "method": "Plane-wave PAW DFT in VASP 6.6.1 (a patched build, r10 and r13), at 0 K and without spin, in a neutral periodic cell, Ti₇ZrO₁₆. It has a cutoff of 600 eV, mostly the GW potentials, a correction for Pulay stress, and 16 k-points, moved a quarter of a step off Γ. The learned potential PET-MAD searched for distortions from 33 shaken starts, and PBEsol relaxed its lowest minimum. Each functional relaxed the atoms and the lattice itself, and went on downhill wherever a vibration at Γ was unstable, alone or with a strain, whose stiffness was taken from the learned potential. So only distortions with this cell's period were tried. The film is a bulk cell with no surfaces, which can stretch and shear out of its plane. Its strain is counted from the stress-free cell's lattice in the same functional, with the shear that its dopants' order gives it, and is positive in tension. Force constants are by central differences: along all 69 directions in PBEsol, and along the soft and polar ones (10 in r²SCAN+rVV10 and 12 in the LDA) in the others, with PBEsol's between the rest. Optical permittivities and Born charges are by perturbation theory, which VASP doesn't have for meta-GGAs. So each permittivity that is labelled r²SCAN+rVV10 has that functional's structure and forces, but PBEsol's optical part and Born charges on that structure. For fields of 1 MV/cm, the atoms are relaxed at fixed strain under the field's forces on their zero-field Born charges, with the symmetry that the field leaves. Gaps are on a finer mesh through Γ. A hybrid's is for the r²SCAN+rVV10 structure, as PBEsol's gap there plus the hybrid's change from it on a coarse mesh. The dielectric-dependent hybrid is PBE0 with its share of exact exchange set to 1 over PBEsol's mean optical permittivity there. In PBEsol the force constants and the relaxations in a field have a real-space grid twice as fine as the structure's, since the force on Zr is sensitive to it.", "definitions": "Permittivities are relative and at fixed strain, for one domain with classical ions at 0 K, and have no part from moving walls, hopping defects or carriers. a, b and c are the conventional axes of the ideal rutile structure, as this cell deforms them. Where it shears them, values along a, b and c are along the three perpendicular directions that lie nearest to them. A mean is a third of the trace. A numerical range is for every force constant being 0.1 eV/Å² stiffer or softer, and a permittivity is given as over a value where a direction that carries a dipole is too flat to resolve. The permittivity between two fields is the change in electric displacement over the change in field, each applied to the relaxed cell. An axis's soft mode is the lowest transverse vibration that gives at least a tenth of the ions' permittivity along it, or else the one that gives most. Where several give about a tenth, a slight change in the forces can change which that is. Even with no strain, a film's plane can split equal vibrations, and so their share. A negative frequency is an imaginary one. A polar distortion is one that allows a polarisation which the ions on their ideal sites wouldn't, and may be only a dopant's off-centring. Shifts are from the nearest ideal sites, less the anions' mean shift. Their polarisation has no part from the electrons, and includes that of the atoms that move around a dopant or vacancy, which isn't ferroelectricity. Space groups hold within 0.012 Å, and coordinations are Hoppe's effective ones. A cell's framework is the bonds of the cations on Ti's sites, up to 1.3 times each one's mean length. The cell counts as its phase while it keeps most of the ideal framework's bonds, gains few others, and keeps roughly its shape, so it may be tilted, distorted, or rebuilt around a dopant.", "known_errors": ["Against measurements, where the first method is judged by marks that were set beforehand. In these checks alone, a cell with any polar distortion counts as having a 1/ε of 0, since none of the measured crystals is ferroelectric.", "1/ε of rutile, anatase, SnO₂ and GeO₂ at room temperature, in r²SCAN+rVV10, PBEsol and the LDA: 7 values are off by a mean 27%, 31% and 21%, or with signs −23%, −31% and −19% (mark 20%). That misses.", "1/ε of rutile, titanates and BaZrO₃ under 50 K, in r²SCAN+rVV10, PBEsol and the LDA: 6 values are off by a mean 32%, 49% and 31%, or with signs −27%, −49% and −2.7% (mark 20%). That misses.", "1/ε between undoped oxides or their axes, in r²SCAN+rVV10, PBEsol and the LDA: 20 changes are off by 23%, 24% and 26% of their mean size (mark 50%); the sign is right in 20, 20 and 20 of 20 (mark 80%). That passes. Scored again afterwards, with each polar cell's own permittivity: 20 changes are off by 24%, 26% and 26% of their mean size; the sign is right in 20, 19 and 20 of 20.", "1/ε with doping or alloying, in rutile, perovskites and MgO, where Al in rutile has only a sign, in r²SCAN+rVV10, PBEsol and the LDA: 7 changes are off by 132%, 122% and 136% of their mean size (mark 50%); the sign is right in 8, 5 and 7 of 10 (mark 80%). That misses. Scored again afterwards, with each polar cell's own permittivity: 7 changes are off by 62%, 72% and 63% of their mean size; the sign is right in 8, 6 and 7 of 10.", "Anatase's soft mode under strain, with no measurement on strained rutile, in r²SCAN+rVV10, PBEsol and the LDA: 3 changes are off by 113%, 121% and 62% of their mean size (mark 50%); the sign is right in 3, 3 and 3 of 3 (mark 100%). That misses.", "SrTiO₃'s permittivity between ±1 MV/cm at room temperature, from a fit that is probably extrapolated, and which of two directions in rutile a field lowers more, in r²SCAN+rVV10, PBEsol and the LDA: 1 value is off by 39%, 54% and 17%, or with signs 39%, 54% and 17% (mark 30%); the sign is right in 1, 1 and 1 of 1 (mark 100%). That misses.", "Undoped oxides' soft modes at room temperature, in r²SCAN+rVV10, PBEsol and the LDA: 11 values are off by a mean 17%, 27% and 15%, or with signs −14%, −27% and −9% (mark 15%). That misses.", "Lattice constants from rutile to RuO₂, IrO₂ and SnO₂, in r²SCAN+rVV10, PBEsol and the LDA: 6 changes are off by 10%, 17% and 16% of their mean size (mark 20%); the sign is right in 6, 6 and 6 of 6 (mark 100%). That passes.", "Undoped oxides' lattice constants at room temperature, in r²SCAN+rVV10, PBEsol and the LDA: 12 values are off by a mean 0.2%, 0.3% and 1.2%, or with signs −0.2%, −0.3% and −1.2% (mark 0.5%). That passes.", "Undoped oxides' optical permittivity, which for the first method is PBEsol's on its structure, in r²SCAN+rVV10, PBEsol and the LDA: 7 values are off by a mean 15%, 16% and 15%, or with signs 15%, 16% and 15% (mark 10%). That misses.", "Undoped oxides' gaps, mostly optical ones, in HSE06, the dielectric-dependent hybrid, r²SCAN+rVV10, PBEsol and the LDA: 18 values are off by a mean 8%, 6%, 29%, 42% and 40%, or with signs −2.6%, 3.0%, −29%, −42% and −40% (mark 10%); 11 changes are off by 38%, 20%, 38%, 48% and 43% of their mean size (mark 50%); the sign is right in 10, 11, 10, 9 and 10 of 11 (mark 80%). That passes.", "Undoped rutile TiO₂ is much too soft here. Its permittivity in r²SCAN+rVV10 is about 270 along a and 440 along c, against a measured 90 and 167 at room temperature, and 115 and 251 at 4 K (Samara and Peercy). So it probably turns polar too readily with strain or dopants. In PBEsol even the stress-free crystal distorts, by its vibration at (½, ½, ¼), which the real one doesn't.", "A ferroelectric cell's permittivity is that of one frozen domain. So a dopant or strain that makes it more polar can lower it here, and yet raise it at room temperature, by bringing the Curie point nearer. No such permittivity has a check against measurements.", "A finer k-mesh moved a soft mode's force constant by up to 0.1 eV/Å² in rutile, anatase and SrTiO₃, which is about 3% of a permittivity of 100, and 30% of one of 1,000. Equivalent axes can differ by as much. Four cases were repeated whole on finer meshes, which moved their gaps by under 1%.", "In the first 63 repeats in Quantum ESPRESSO, with other potentials, PBEsol's 1/ε differed by a median 3%. Soft crystals differed more: KTaO₃'s permittivity was about 330 here and 2,500 there, and BaO's 109 and 75.", "A doped cell is one arrangement, and not an average over them. So the arrangement, and the cell's shape, can decide the sign of a change, and of a trend with the share.", "The learned potential slightly favours polar forms. Of the first 135 cells that were searched again from another seed, two ended lower, by 1 and 4 meV per formula unit. "], "static_permittivity_normal_to_the_film": {"r²SCAN+rVV10": 244, "PBEsol": 315, "LDA": 221}, "static_permittivity_along_a_b_c": {"r²SCAN+rVV10": [162, 162, 244], "PBEsol": [194, 194, 315], "LDA": [154, 154, 221]}, "mean_static_permittivity": {"r²SCAN+rVV10": 189, "PBEsol": 234, "LDA": 176}, "principal_static_permittivities": {"r²SCAN+rVV10": [144, 169, 255], "PBEsol": [149, 223, 331], "LDA": [134, 154, 242]}, "optical_permittivity_along_a_b_c": {"PBEsol on the r²SCAN+rVV10 structure": [6.83, 6.83, 8.14], "PBEsol": [6.72, 6.72, 8.09], "LDA": [6.93, 6.93, 8.22]}, "normal to the film": {"static_permittivity's_numerical_range": {"r²SCAN+rVV10": [225, 267], "PBEsol": [282, 361], "LDA": [207, 238]}, "permittivity_between_fields_of_±1_MV_per_cm": {"r²SCAN+rVV10": 213, "PBEsol": 250, "LDA": 202}, "polarisation_gained_in_each_field_uC_per_cm2": {"r²SCAN+rVV10": [18.73, 18.73], "PBEsol": [22.08, 22.08], "LDA": [17.78, 17.78]}, "energy_stored_in_each_field_J_per_cm3": {"r²SCAN+rVV10": [8.71, 8.71], "PBEsol": [9.95, 9.95], "LDA": [8.47, 8.47]}}, "soft_mode_along_a_b_c_per_cm": {"r²SCAN+rVV10": [54, 54, 79], "PBEsol": [36, 36, 70], "LDA": [51, 51, 87]}, "its_share_of_the_ions'_permittivity": {"r²SCAN+rVV10": [0.26, 0.26, 0.58], "PBEsol": [0.12, 0.12, 0.64], "LDA": [0.31, 0.31, 0.49]}, "the_cell's_lowest_and_highest_optical_vibration_per_cm": {"PBEsol": [36, 800]}, "gap_eV": {"r²SCAN+rVV10": 2.34, "PBEsol": 1.99, "LDA": 1.94, "HSE06": 3.53, "dielectric-dependent hybrid": 3.23}, "dielectric-dependent_hybrid's_share_of_exact_exchange": 0.138, "space_group": {"r²SCAN+rVV10": "C2/m", "PBEsol": "C2/m", "LDA": "C2/m"}, "a_b_c_A": {"r²SCAN+rVV10": [4.626, 4.626, 2.992], "PBEsol": [4.634, 4.634, 2.981], "LDA": [4.589, 4.589, 2.96]}, "angles_deg": {"r²SCAN+rVV10": [90.0, 90.0, 90.7], "PBEsol": [90.0, 90.0, 90.8], "LDA": [90.0, 90.0, 90.5]}, "volume_per_formula_unit_A3": {"r²SCAN+rVV10": 32.01, "PBEsol": 32.01, "LDA": 31.17}, "mean_polar_shift_of_Ti_along_a_b_c_A": {"r²SCAN+rVV10": [0.0, 0.0, 0.0], "PBEsol": [0.0, 0.0, 0.0], "LDA": [0.0, 0.0, 0.0]}, "as_a_film": {"normal_along_a_b_c": [0.0, 0.0, 1.0], "mean_stress_in_the_plane_GPa": {"r²SCAN+rVV10": 0.0, "PBEsol": 0.0, "LDA": 0.0}, "energy_over_the_stress-free_cell_meV_per_formula_unit": {"r²SCAN+rVV10": 0.0, "PBEsol": 0.0, "LDA": 0.0}}, "what_explains_them_in_r²SCAN+rVV10": {"by_element": {"Ti": {"mean_bond_A": 1.953, "shortest_bond_A": 1.873, "coordination": 5.8, "largest_shift_A": 0.15, "mean_PBEsol_born_charge_along_a_b_c_e": [5.99, 5.99, 7.37]}, "Zr": {"mean_bond_A": 2.072, "shortest_bond_A": 2.06, "coordination": 6.0, "largest_shift_A": 0.0, "mean_PBEsol_born_charge_along_a_b_c_e": [6.01, 6.01, 7.17]}, "O": {"largest_shift_A": 0.13, "mean_PBEsol_born_charge_along_a_b_c_e": [-3.0, -3.0, -3.67]}}, "framework's_bonds": {"ideal": 48, "lost": 0, "new": 0}, "valence_edge": {"over_the_mean_potential_at_the_oxygen_cores_eV": 122.71, "elements'_shares": {"O": 0.98}}, "conduction_edge": {"over_the_mean_potential_at_the_oxygen_cores_eV": 125.05, "elements'_shares": {"Ti": 0.95}}}, "changes": {"from": "rutile TiO₂ with 1 Zr for Ti in 8 formula units, stress-free", "1000 over the mean static permittivity": {"r²SCAN+rVV10": 0.0, "PBEsol": 0.0, "LDA": 0.0, "methods_agree_on_the_sign": "too close to tell"}, "the gap, in eV": {"r²SCAN+rVV10": 0.0, "PBEsol": 0.0, "LDA": 0.0, "HSE06": 0.0, "dielectric-dependent hybrid": 0.0, "methods_agree_on_the_sign": "too close to tell"}}, "r²SCAN+rVV10_structure": {"cell_A": [[4.599, 4.599, 0.0], [4.652, -4.652, -0.001], [-4.627, 0.028, -5.984]], "fractional_positions": {"Ti": "0.3795 0.9010 0.7590; 0.8705 0.3490 0.7410; 0.2510 0.2615 0.5021; 0.6250 0.1250 0.2500; 0.9990 0.9885 0.9979; 0.7513 0.7343 0.5026; 0.4987 0.5157 0.9974", "Zr": "0.1250 0.6250 0.2500", "O": "0.3738 0.1798 0.7476; 0.3737 0.5688 0.7473; 0.0591 0.7607 0.5200; 0.4609 0.7607 0.5200; 0.1253 0.3123 0.2507; 0.1247 0.9377 0.2493; 0.1909 0.4893 0.9800; 0.8762 0.0702 0.7524; 0.8763 0.6812 0.7527; 0.5527 0.2468 0.4956; 0.9429 0.2468 0.4956; 0.6256 0.4320 0.2512; 0.3071 0.0032 0.0044; 0.6973 0.0032 0.0044; 0.6244 0.8180 0.2488; 0.7891 0.4893 0.9800"}}, "run_times": ["a search with the learned potential PET-MAD, 2 runs (24 atoms): 91 to 153 s each on 16 vCPUs (AMD EPYC, Intel Xeon).", "PBEsol relaxation in VASP, 4 runs (24 atoms): 217 to 293 s each on 16 vCPUs (AMD EPYC).", "PBEsol forces on displaced atoms in VASP, 16 runs (24 atoms): 701 to 2,038 s each on 16 vCPUs (AMD EPYC, Intel Xeon).", "r²SCAN+rVV10 relaxation in VASP, 2 runs (24 atoms): 1,041 to 1,123 s each on 16 vCPUs (AMD EPYC).", "PBEsol permittivity and Born charges by perturbation theory in VASP, 3 runs (24 atoms): 1,028 to 1,215 s each on 16 vCPUs (AMD EPYC).", "r²SCAN+rVV10 forces on displaced atoms in VASP, 8 runs (24 atoms): 425 to 947 s each on 16 vCPUs (AMD EPYC, Intel Xeon).", "r²SCAN+rVV10 relaxation under constant forces in VASP, 3 runs (24 atoms): 826 to 1,366 s each on 16 vCPUs (AMD EPYC, Intel Xeon).", "r²SCAN+rVV10 levels on a fine mesh in VASP (24 atoms): 642 s on 16 vCPUs (AMD EPYC).", "PBEsol relaxation under constant forces in VASP (24 atoms): 1,232 s on 16 vCPUs (AMD EPYC).", "PBEsol levels on a fine mesh in VASP, 3 runs (24 atoms): 219 to 318 s each on 16 vCPUs (AMD EPYC).", "LDA relaxation in VASP, 2 runs (24 atoms): 299 to 389 s each on 16 vCPUs (AMD EPYC).", "LDA forces on displaced atoms in VASP, 4 runs (24 atoms): 384 to 758 s each on 16 vCPUs (AMD EPYC).", "LDA permittivity and Born charges by perturbation theory in VASP (24 atoms): 1,002 s on 16 vCPUs (AMD EPYC).", "LDA relaxation under constant forces in VASP (24 atoms): 762 s on 16 vCPUs (AMD EPYC).", "LDA levels on a fine mesh in VASP (24 atoms): 305 s on 16 vCPUs (AMD EPYC).", "HSE06 single point in VASP, 2 runs (24 atoms): 374 to 707 s each on 32 vCPUs (AMD EPYC, Intel Xeon).", "dielectric-dependent hybrid single point in VASP (24 atoms): 649 s on 32 vCPUs (Intel Xeon)."]}